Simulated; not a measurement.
{"formula": "Bi6GeSe10", "space_group": "R-3m", "property": "Seebeck coefficient against doping and temperature", "of": {"carriers": "electrons"}, "method": {"name": "Boltzmann equation at a constant relaxation time, on r²SCAN's bands with spin–orbit coupling and without rVV10", "program": "The DFT code and BoltzTraP2 26.3.1", "known_error": "In our tests on six undoped semimetals at 300 K, it had the wrong sign in four, and missed the measured coefficients by 9 to 177 μV/K. In later tests with the DFT code on ScAs and WSi₂, whose bands overlap by over 1 eV, it had the right signs, and missed their small coefficients by up to 7 μV/K. In our tests on 18 doped crystals with gaps under 1 eV in r²SCAN, it missed 76 measured coefficients by 24 μV/K in the median, and nine in ten by under 100. Our checks add no k-points between the lines that a note describes, so a value can occasionally be off by several times what they show, above all where many bands cross near an edge, as in a supercell."}, "notes": ["The undoped values hang on the gap, and the coefficient above all on the assumption that electrons and holes have the same relaxation time.", "Each mass is that of one parabolic band with as many electrons and the same conductivity or Seebeck coefficient. Those are of the electrons alone, and count the undoped crystal's own among them.", "While one sign of carrier conducts, the coefficient depends on how the relaxation time changes with energy, and not on its length. The second set of values has scattering in proportion to the density of states, which in doped crystals missed measurements by more, nearly always falling short, and sometimes had the wrong sign.", "Doping only moves the Fermi level in the static crystal's bands, which is crude at 10²¹ per cm³. Phonon drag and polarons are left out, and whether the crystal can be so doped or so heated isn't calculated.", "The remaining notes are on the crystal's structure and ground state.", "The ground state's band edges weren't searched for again with spin–orbit coupling, so its gap with that may be too wide. The ground state's two gaps alone don't show whether spin–orbit coupling has inverted the bands.", "Without spin–orbit coupling, the gap in r²SCAN+rVV10 of a compound of Pb, Bi or Po can be far wider than the real one, as it is in PbTe and Bi₂Te₃.", "With spin–orbit coupling a gap in r²SCAN+rVV10 is usually too narrow, unless the bands are inverted, so it needn't be nearer the real one than the gap without."], "caution": "Some of these results are doubtful; see the notes after them.", "values": {"net_doping_per_cm3": [1e+18, 1e+19, 1e+20, 1e+21], "seebeck_coefficient_microvolt_per_K": {"300 K": [-203, -100, -45, null], "600 K": [-87, -151, -88, null], "900 K": [null, -104, -122, null]}, "seebeck_coefficient_with_scattering_by_density_of_states_microvolt_per_K": {"300 K": [-133, -44, 6, null], "600 K": [-98, -76, -4, null], "900 K": [-77, -71, -24, null]}, "seebeck_coefficient_by_axis_microvolt_per_K": {"a": {"300 K": [-208, -102, -45, null], "600 K": [-96, -155, -88, null], "900 K": [-85, -113, -122, null]}, "c": {"300 K": [-128, -28, -10, null], "600 K": [null, null, -70, null], "900 K": [null, null, null, null]}}, "conductivity_over_relaxation_time_1e18_per_ohm_m_s": {"300 K": [0.2, 1.3, 7.1, null], "600 K": [0.73, 1.3, 6.7, null], "900 K": [2.0, 2.2, 6.3, null]}, "conductivity_over_relaxation_time_by_axis_1e18_per_ohm_m_s": {"a": {"300 K": [0.29, 2.0, 10, null], "600 K": [1.0, 1.9, 9.9, null], "900 K": [2.9, 3.2, 9.3, null]}, "c": {"300 K": [0.039, 0.093, 0.19, null], "600 K": [null, 0.1, 0.23, null], "900 K": [null, null, null, null]}}, "undoped_seebeck_coefficient_microvolt_per_K": {"300 K": -73, "600 K": -67, "900 K": null}, "undoped_seebeck_coefficient_with_scattering_by_density_of_states_microvolt_per_K": {"300 K": -106, "600 K": -97, "900 K": -78}, "undoped_seebeck_coefficient_by_axis_microvolt_per_K": {"a": {"300 K": -76, "600 K": -77, "900 K": -81}, "c": {"300 K": null, "600 K": null, "900 K": null}}, "undoped_conductivity_over_relaxation_time_1e18_per_ohm_m_s": {"300 K": 0.097, "600 K": 0.7, "900 K": 2.0}, "undoped_conductivity_over_relaxation_time_by_axis_1e18_per_ohm_m_s": {"a": {"300 K": 0.14, "600 K": 1.0, "900 K": 2.8}, "c": {"300 K": 0.021, "600 K": null, "900 K": null}}, "undoped_carriers_of_each_sign_per_cm3": {"300 K": 3.3e+17, "600 K": 4.2e+18, "900 K": 1.8e+19}, "fermi_level_above_the_conduction_band_bottom_eV": {"300 K": [0.0, 0.1, 0.28, null], "600 K": [0.01, 0.06, 0.27, null], "900 K": [0.05, 0.07, 0.24, null]}, "conductivity_mass_in_electron_masses": {"300 K": [0.16, 0.21, 0.4, null], "600 K": [0.24, 0.26, 0.42, null], "900 K": [0.34, 0.35, 0.46, null]}, "seebeck_mass_in_electron_masses": {"300 K": [0.14, 0.17, 0.32, null], "600 K": [0.19, 0.21, 0.33, null], "900 K": [null, 0.27, 0.35, null]}, "highest_power_factor_over_relaxation_time_1e10_W_per_m_K2_s": {"300 K": 1.5, "600 K": 5.2, "900 K": null}, "doping_at_that_power_factor_per_cm3": {"300 K": 3e+20, "600 K": 1e+20, "900 K": null}, "seebeck_coefficient_at_that_power_factor_microvolt_per_K": {"300 K": -34, "600 K": -77, "900 K": null}, "with_a_coefficient_of_at_least_100_microvolt_per_K": {"highest_power_factor_over_relaxation_time_1e10_W_per_m_K2_s": {"300 K": 1.4, "600 K": 5.0, "900 K": null}, "doping_at_that_power_factor_per_cm3": {"300 K": 6e+18, "600 K": 7e+19, "900 K": null}, "seebeck_coefficient_at_that_power_factor_microvolt_per_K": {"300 K": -127, "600 K": -100, "900 K": null}}, "gap_of_these_bands_eV": 0.08}, "structure": {"cell": {"a": 4.123, "c": 97.744}, "sites": [["Ge", "3a", 0, 0, 0], ["Bi", "6c", 0, 0, 0.2367], ["Bi", "6c", 0, 0, 0.2974], ["Bi", "6c", 0, 0, 0.4697], ["Se", "6c", 0, 0, 0.0519], ["Se", "6c", 0, 0, 0.1165], ["Se", "6c", 0, 0, 0.181], ["Se", "6c", 0, 0, 0.3492], ["Se", "6c", 0, 0, 0.4139]], "relaxed_in": "r²SCAN+rVV10", "starting_structure": "a guess, made by putting other elements into a known structure and scaling its cell"}, "ground_state": {"method": "r²SCAN+rVV10", "program": "dft", "energy_above_hull_meV_per_atom": 12, "magnetic_order": "none"}, "notes_on_the_results": {"notes": ["The undoped crystal's own electrons and holes change the coefficient by 10 μV/K or more up to 10¹⁸ per cm³ at 300 K, up to 10¹⁹ at 600 K and up to 10¹⁹ at 900 K, and the second set's often at heavier doping and lower temperature too. Those values hang on the gap, and on giving electrons and holes the same relaxation time. r²SCAN usually makes a gap too narrow. HSE06 gives these bands a gap of 0.18 eV.", "The bands have a gap of 0.08 eV, against a gap of 0.67 eV without spin–orbit coupling. A narrow gap or an overlap can change much with the method, and these results with it.", "The sums count the calculated bands' states within 1.2 eV of the band edges, with BoltzTraP2's limit on the Fermi function's argument (fd._FD_XMAX) set to 60. For the second set, our script finds the mean squared velocity at each energy in bins of 0.005 meV, on up to eight randomly shifted k-meshes.", "BoltzTraP2 interpolated the bands from 472 k-points that symmetry leaves distinct, and misses further points near the edges by about 2 meV. The crystal's lattice planes lie up to 32.6 Å apart, so each k-point near a band edge was put on a line of 16 across the zone, at right angles to those planes. As a check, the sums were repeated with lines of half as many, and with a Fourier series that is smoother from one line to the next, and on a coarser mesh of the interpolated bands, each time with other random shifts. That changes the given tables of Seebeck coefficients and conductivities by 5% or less, with a coefficient's size taken as at least 86 μV/K and at most 500. Any that it changes by over 5%, or doesn't give, is null, as is an axis's coefficient wherever its conductivity is. So is any mass or power factor that rests on one, or itself changes by over 10%, or whose best doping isn't settled.", "A Seebeck coefficient is also null where the Fermi level would lie over 0.5 eV beyond the gap, which wasn't calculated.", "The values without an axis are for grains of all orientations side by side. It can conduct under 5% as well along c as it does at best, so the coefficient there is of little use, and a few carriers of the other sign can set it.", "The highest power factor is sought among the dopings of 10¹⁷ to 10²¹ per cm³ that give the coefficient the carriers' own sign, and leave the Fermi level within 0.5 eV of the gap. At 300 and 600 K its coefficient is under 100 μV/K in size, so the carriers' own conduction of heat would leave a poor thermoelectric."]}, "run_times": {"this_property": ["r²SCAN single point, 2 runs (17 atoms): 14 s (49 k-points) and 22 s (100 k-points) on 4 vCPUs (AMD EPYC).", "r²SCAN single point with band energies (17 atoms, 64 k-points, bands at 48 k-points): 14 s on 16 vCPUs (AMD EPYC).", "r²SCAN single point with band energies (17 atoms, 64 k-points, bands at 3 k-points): 16 s on 4 vCPUs (AMD EPYC).", "r²SCAN+SOC single point with band energies, 4 runs (17 atoms, 49 k-points): from 25 s (bands at 8 k-points) to 58 s (bands at 51 k-points) on 16 vCPUs, summing to 2.9 min.", "r²SCAN+SOC single point with band energies, 3 runs (17 atoms, 49 k-points): from 2.1 min to 4.6 min (both of those: bands at 136 k-points) on 16 vCPUs (Intel Xeon), summing to 11 min.", "BoltzTraP2, band interpolation and Boltzmann transport, 4 runs (17 atoms, 14 bands): from 17 s (240 irreducible k-points) to 93 s (472 irreducible k-points) on 4 vCPUs (AMD EPYC), summing to 4.4 min.", "Together these used 4.1 vCPU-hours."]}}